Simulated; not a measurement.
{"formula": "PrZn2Al2", "space_group": "I4/mmm", "property": "relaxed structure and formation energy", "method": {"name": "r²SCAN", "program": "our DFT code", "known_error": "On compounds of trivalent lanthanides with 4f in the core in our tests, it missed measured volumes by 1.5% and five formation enthalpies by 0.1 eV per atom on average. Its competing phases and elements may have used one too. Put on one zero, their energies agreed within 0.13 meV per atom in nine of ten, but about one magnetic run in fifty ended in another state."}, "notes": ["A learned potential took the relaxation's first steps, and DFT finished it. No distortion of lower symmetry was looked for, except any that an order of spins or orbitals brings, so the crystal may be unstable against one.", "The hull is built from a list of measured and predicted phases of these elements, in the same method. Most of those were relaxed by a learned potential and then loosely by DFT, which in a few left the potential's cell as it was.", "The states at the Fermi level are averaged over about 0.1 eV.", "The formation energy is relative to double hcp Pr, hcp Zn and fcc Al.", "Our list of phases has no other structure of this formula, so none was compared.", "Pr is calculated as trivalent, with its 4f electrons held in the core, so their moment and levels are left out. Its PAW file is pslibrary's, regenerated with an added f projector that was set by agreement with VASP.", "Holding 4f in the core leaves false steps in formation energy from one lanthanide to the next. The energy above the hull mostly cancels these steps. A frozen 4f shell overstates the lanthanides' contraction. In our r²SCAN tests against measured cells, insulators' volumes were typically 2% too large with Pr or Nd and 1 to 2% too small with Dy to Tm, against 0.5% too large with Y, La or Lu."], "values": {"formation_energy_eV_per_atom": -0.502, "energy_above_hull_meV_per_atom": 0, "band_gap_eV": 0.0, "states_at_fermi_level_per_eV_per_atom": 0.27, "unenhanced_sommerfeld_coefficient_mJ_per_K2_per_mol_of_atoms": 0.64, "density_g_per_cm3": 5.63, "volume_Å3_per_atom": 19.22, "magnetic_order_without_4f_moments": "none", "dimensions_of_bonding": 3, "is_polar": false, "nearest_neighbours_Å": {"Zn–Zn": 2.44, "Zn–Al": 2.58, "Pr–Zn": 3.21}, "neighbours": {"Pr": "8 Zn at 3.21 Å and 8 Al at 3.44 Å", "Zn": "1 Zn at 2.44 Å, 4 Al at 2.58 Å and 4 Pr at 3.21 Å", "Al": "4 Zn at 2.58 Å, 4 Al at 2.97 Å and 4 Pr at 3.44 Å [distorted cuboctahedron]"}, "lowest_mixture_of_other_formulas": [{"formula": "Pr2Zn3Al5", "space_group": "Ibam", "share_of_atoms": 0.75, "formation_energy_eV_per_atom": -0.473, "structure_is_from": "Alexandria"}, {"formula": "Pr2Zn7Al", "space_group": "P-4m2", "share_of_atoms": 0.25, "formation_energy_eV_per_atom": -0.4, "structure_is_from": "Alexandria"}], "energy_above_that_mixture_meV_per_atom": -48}, "measured": ["Measured at an unlisted temperature: a = 4.226 Å and c = 10.995 Å (Izvestiya Akademii Nauk SSSR, Metally, page 219, 1990; COD 1527569). The relaxed volume is 2.1% smaller. In the measured cell, the relaxed fractional coordinates put every atom within 0.09 Å of its measured place.", "Measured: volume 19.64 Å³/atom (diffraction)."], "structure": {"cell": {"a": 4.201, "c": 10.891}, "sites": [["Pr", "2a", 0, 0, 0], ["Zn", "4e", 0, 0, 0.3878], ["Al", "4d", 0, 0.5, 0.25]], "relaxed_in": "r²SCAN", "before_relaxation": {"source": "a measured one from the Crystallography Open Database", "space_group": "I4/mmm", "cell": {"a": 4.226, "c": 10.995}, "sites": [["Pr", "2a", 0, 0, 0], ["Zn", "4e", 0, 0, 0.3798], ["Al", "4d", 0, 0.5, 0.25]]}}, "notes_on_the_results": {"notes": ["The relaxed crystal is itself among the listed phases, one from the Materials Project, and the Materials Project or the COD lists a sample in its space group.", "No lower state came from starting with parallel spins."]}, "run_times": {"relaxation_and_ground_state": ["The learned potential PET-OMat, first guess at the structure, which DFT may not use (5 atoms): 9 s on 4 vCPUs (Intel Xeon).", "Our DFT code, r²SCAN single point, 5 runs (5 atoms): from 6 s (400 k-points, light settings) to 10 s (864 k-points) on 4 vCPUs (AMD EPYC), summing to 41 s.", "Our DFT code, r²SCAN relaxation (5 atoms, 400 k-points, 5 steps): 9 s on 4 vCPUs (AMD EPYC).", "Our DFT code, r²SCAN single point with band energies (5 atoms, 512 k-points, bands at 187 k-points): 7 s on 4 vCPUs (AMD EPYC).", "Together these used 4.4 vCPU-minutes."]}}